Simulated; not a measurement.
{"formula": "HfAu2", "space_group": "I4/mmm", "property": "relaxed structure and ground state", "method": {"name": "vdW-DF-cx", "program": "VASP 6.6.1", "in_general": "The crystal is relaxed with density functional theory in VASP, a plane-wave PAW code, using vdW-DF-cx, a nonlocal van der Waals functional, with spin. DFT starts from a learned potential's guess (PET-MAD or PET-OMat) where that lies near the starting structure, and from the starting structure too where the guess goes far. A few collinear magnetic orders are tried wherever a moment survives, and the relaxation keeps the starting symmetry unless such an order lowers it. All this is at 0 K, for perfectly ordered crystals, without zero-point energy, spin–orbit coupling or a Hubbard U. VASP gives the energies, forces and stresses, and our own optimiser moves the atoms and the cell, with the stress corrected for the finite cutoff."}, "values": {"volume_Å3_per_atom": 17.99, "density_g_per_cm3": 17.61, "formation_energy_eV_per_atom": -0.611, "band_gap_eV": 0.0, "magnetic_order": "none"}, "structure": {"cell": {"a": 3.525, "c": 8.685}, "sites": [["Hf", "2a", 0, 0, 0], ["Au", "4e", 0, 0, 0.3326]], "relaxed_in": "vdW-DF-cx", "starting_structure": "a calculated one from the Materials Project", "before_relaxation": {"space_group": "I4/mmm", "cell": {"a": 3.546, "c": 8.713}, "sites": [["Hf", "2a", 0, 0, 0], ["Au", "4e", 0, 0, 0.3326]]}}, "notes_on_the_results": {"notes": ["Relaxed HfAu₂: space group I4/mmm, 3 atoms in the primitive cell, 17.99 Å³ per atom, 17.61 g/cm³", "Neighbours: Hf has 10 Au at 2.89 Å and 4 Hf at 3.53 Å. Au has 5 Au (4 at 2.88 and 1 at 2.91 Å) and 5 Hf at 2.89 Å.", "Formation energy: −0.611 eV per atom, from hcp Hf (space group P6_3/mmc) and fcc Au (space group Fm-3m).", "Magnetism: no moments. No lower state came from starting with parallel spins.", "Band gap (vdW-DF-cx): none, so it is a metal. The density of states at the Fermi level, averaged over about 0.1 eV, is 0.53 per eV per atom."]}, "run_times": {"this_calculation": ["VASP, vdW-DF-cx single point, 3 runs (3 atoms, light settings): from 19 s (512 k-points) to 39 s (512 k-points, spin-polarised) on 16 vCPUs, summing to 88 s.", "The learned potential PET-OMat, finite-difference Hessian to precondition DFT's relaxation, 2 runs (3 atoms): 8 to 9 s each on 4 vCPUs (Intel Xeon).", "VASP, vdW-DF-cx relaxation, 2 runs (3 atoms, 3 steps): 67 s (400 k-points) and 1.8 min (1,944 k-points) on 16 vCPUs (Intel Xeon).", "VASP, vdW-DF-cx single point with band energies (3 atoms, 864 k-points, bands at 184 k-points): 52 s on 16 vCPUs (AMD EPYC).", "Together these used 86 vCPU-minutes."]}}